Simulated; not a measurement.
{"formula": "La3AgGeS7", "space_group": "P6_3", "property": "piezoelectric response", "method": {"name": "r²SCAN, from the Berry phases and stresses of strained cells, the Born charges and the vibrations at Γ, at 0 K", "program": "dft", "known_error": "In our tests of r²SCAN on three crystals like wurtzite, d₃₃ was 2 to 20% from the measured one, and a soft crystal's coefficients, or those whose electrons' and atoms' parts largely cancel, can be much further off."}, "notes": ["The coefficients are the independent ones of one domain, in Voigt's notation, with x along a and y in the plane of a and b. e is for a held strain, and d for a free crystal. Both change sign in the inverted crystal.", "The remaining notes are on the crystal's structure and ground state.", "r²SCAN puts Cu's and Ag's filled d levels too high, so such a compound's gap is typically 0.6 to 1.1 eV too narrow, and can close."], "structure": {"cell": {"a": 10.502, "c": 5.877}, "sites": [["Ag", "2a", 0, 0, 0], ["La", "6c", 0.1238, 0.359, 0.0424], ["Ge", "2b", "1/3", "2/3", 0.6284], ["S", "2b", "1/3", "2/3", 0.2566], ["S", "6c", 0.0908, 0.2646, 0.5275], ["S", "6c", 0.1114, 0.5892, 0.7787]], "relaxed_in": "r²SCAN", "starting_structure": "a calculated one from the Materials Project"}, "values": {"largest_longitudinal_e_C_per_m2": 0.57, "largest_longitudinal_d_pC_per_N": 10.4, "largest_shear_d_pC_per_N": 14.0, "size_of_hydrostatic_d_pC_per_N": 1.5, "largest_longitudinal_g_mV_m_per_N": 67.2, "largest_thickness_coupling_k2_percent": 2.0, "largest_shear_thickness_coupling_k2_percent": 3.6, "largest_clamped_film_e31f_C_per_m2": 0.62, "largest_harvesting_figure_GPa": 2.6, "e_C_per_m2": {"e14": -0.1, "e15": -0.21, "e31": -0.37, "e33": 0.57}, "d_pC_per_N": {"d14": -2.9, "d15": -6.3, "d31": -6.0, "d33": 10.4}, "elastic_constants_GPa": {"C11": 108, "C12": 37.0, "C13": 47.2, "C33": 109, "C44": 33.8}}, "ground_state": {"method": "r²SCAN", "program": "dft", "energy_above_hull_meV_per_atom": 0, "magnetic_order": "none"}, "notes_on_the_results": {"notes": ["The longitudinal e is largest in size along c, at +0.57 C/m². Of that, +0.16 comes from the electrons with the atoms held, and +0.41 from the atoms' shifts, which follow the vibration at 162 cm⁻¹ (70% S and 27% La, by kinetic energy).", "A plate's most nearly longitudinal thickness vibration has a coupling k² of up to 2.0%, with the plate's normal along c. Along it, the static permittivity with the cell held is 16.4, and the stiffness against stretching is 109 GPa. A shear thickness vibration's k² is up to 3.6%, with the normal along any direction 33° from c. Its motion is along (x, y, z) = (0.83, −0.06, −0.55) if the normal lies between x and z, with an e of 0.41 C/m² in size and a stiffness at zero field of 31.0 GPa. The static permittivity along that normal is 16.0.", "In a film that its substrate holds in the plane, the transverse coefficient e₃₁,f, which is the charge on its faces for a stretch in the plane, is up to 0.62 C/m² in size, with the film's normal along c. With that normal, e₃₁,f is −0.62 C/m² for any stretch in the plane. Of the −0.62, −0.13 comes from the electrons with the atoms held, and −0.49 from the atoms' shifts. The harvesting figure e₃₁,f²/ε is up to 2.6 GPa, with the normal along c, where the film's relative permittivity is 16.7.", "In size, the largest longitudinal d is 10.4 pC/N, along c. The largest voltage coefficient g of a plate with electrodes on its faces, which is d over the free crystal's permittivity, both along its normal, is 67.2 mV m/N, along c. The largest shear coefficient of any cut is 14.0 pC/N in size, with the field along any direction 32° from c, and the shear in a plane that contains the field. The hydrostatic coefficient, which is the polarisation that an equal pressure on all sides gives, is 1.5 pC/N in size. For a field along the polar axis, in whichever sense gives the larger result, the least of the three principal strain coefficients is −6.0 pC/N."]}, "run_times": {"this_property": ["r²SCAN DFPT Γ-point phonons, permittivity and Born charges with their ground state (24 atoms, 45 k-points, further k-points of its own for the field's response): 3.4 min on 16 vCPUs (AMD EPYC).", "r²SCAN single point with Berry-phase polarisation, 3 runs (24 atoms, 45 k-points): 2.5 to 2.6 min each on 4 vCPUs (AMD EPYC), summing to 7.6 min.", "r²SCAN single point with Berry-phase polarisation, 2 runs (24 atoms, 45 k-points): 97 s to 1.7 min each on 16 vCPUs (AMD EPYC).", "Together these used 2.3 vCPU-hours."]}}